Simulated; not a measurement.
{"material": "A free film of polar orthorhombic (Pca2₁) ZrO2 with (001) faces, 6 layers of cations thick, at its crystal's own lattice, with 1 × (HCl taken up) on each face of the cell", "series": ["A free film of polar orthorhombic (Pca2₁) ZrO2 with (001) faces, 6 layers of cations thick, at its crystal's own lattice, with both faces ended alike. What changes is the ending.", "A free film of a compound in the phase polar orthorhombic (Pca2₁) with (001) faces, 6 layers of cations thick, at its crystal's own lattice, with 1 × (HCl taken up) on each face of the cell. What changes is the compound.", "A free film of ZrO2 with faces that come from the fluorite cube's {100}, 6 layers of cations thick, at its crystal's own lattice, with 1 × (HCl taken up) on each face of the cell. What changes is the phase and its face.", "A free film of polar orthorhombic (Pca2₁) ZrO2 with (001) faces, 6 layers of cations thick, at its crystal's own lattice, with n × (HCl taken up) on each face of the cell. What changes is the number n."], "method": "Plane-wave PAW DFT in VASP 6.6.1, with static nuclei and a 600 eV cutoff, on a neutral periodic film of Zr12O24Cl2H2 with 14 Å of vacuum and a dipole correction. It was cut from the crystal's r²SCAN+rVV10 structure (indexed on a cell of 5.273, 5.062 and 5.085 Å at 90.0°, 90.0° and 90.0°), with a face of 5.062 × 5.273 Å at 90.0°. Energies are on a 2×2 k-mesh that is shifted off Γ. Levels are on a 2×2 one with Γ, which can miss a band's edge, and so are HSE06's energies, as differences from r²SCAN+rVV10's. One-shot HSE06 is HSE06's energy and levels on r²SCAN+rVV10's orbitals, without self-consistency. There is no vibrational energy, substrate or electrode. The learned potential PET-MAD, with an electrostatic term of ours, relaxed 867 arrangements of a face on 1 cut of the crystal, with the inside held, and then 78 whole films. It also relaxed 2 starts made from the forms that like films take at another thickness or strain, in a smaller cell or in a like compound. This film comes from such a start. With steps from PET-MAD, r²SCAN+rVV10 relaxed 7 structures, and this is the lowest. The others ended +1.12, +1.26, +1.27, +1.28, +1.28 and +1.28 eV from it. One that only DFT keeps may have little or no barrier against leaving its phase. No larger cell was searched, and no other phase unless this film or a like one fell into it. Every atom was free, with no symmetry. The other functionals' values are single points on that structure and on its crystal's. By our own marks, a film keeps its phase if at most a twentieth of its middle layers' bonds break, as few are new, and as vectors they lie within 0.35 Å of the crystal's on average. A bond that moves by over 1.2 Å counts as broken.", "known_errors": ["We have no measured energy for this sort of ending.", "The crystals' ionisation energies in HSE06, one-shot or self-consistent, against 9 from photoemission on oxides and GaN: 7% off on average (our mark is 10%), and 3 are too large in size; the changes between them are 71% off (mark 50%), and 24 of 27 go the right way. This missed our marks.", "A search with twice the effort, from another seed, found a lower form, by over 0.02 J/m², in 3 of 34 films with an ending or moved ions that keep their phase. The largest gain was 0.09 J/m², or 8% of their mean surface energy.", "The records give the forms so found, but a film with no such start may have missed as much.", "With hydrogen on the faces, the levels depend on which of several nearly tied arrangements is lowest. In 33 of our first 94 watered films with several forms, those within 0.1 eV of each other differed by over 0.5 eV in the vacuum's step, and by up to 1.9 eV, or 30% of an ionisation energy.", "In PBEsol, Quantum ESPRESSO's energies for each area differ from VASP's by 1.1% on average, in 82 of our bare films.", "On average over the 319 of our bare ZrO2 films that had both, one-shot HSE06 differs from self-consistent HSE06 by 0.2% in the energy for each area, +0.05 eV (+0.6%) in the ionisation energy and +0.12 eV (+2.4%) in the gap."], "doubts": ["Some of these results are doubtful; see the notes after them."], "thickness_at_the_crystal's_density_nm": 1.53, "r²SCAN+rVV10_phase": "Of the 42 bonds that its middle has as cut, it has broken 16, and it has made 6 new. As vectors they lie 1.19 Å from the crystal's. The coordination there is 6.7. So it has left its phase, as it was cut. Of the compound's crystals that we calculated, each turned and strained to fit, the nearest to its middle is monoclinic (P2₁/c), with the atoms a root-mean-square 0.04 Å off, and the next is polar orthorhombic (Pca2₁), at 0.42 Å.", "energies": {"about": "The film's energy over that of its crystal and the gases, for the area of its two faces, so it's their mean. The cell takes up 2 HCl, as free molecules at 0 K.", "excess_energy_J_per_m2": {"r²SCAN+rVV10": 0.44, "r²SCAN": 0.285, "PBEsol": 0.232, "LDA": 0.266, "one-shot HSE06": 0.214, "HSE06": 0.213, "spread_as_percent_of_the_main_value": 52}, "the_compound's_usual_phase": "monoclinic (P2₁/c)", "the_film's_energy_over_that_phase's_crystal_and_the_gases_meV_per_cation": {"r²SCAN+rVV10": 156.8, "r²SCAN": 129.2, "PBEsol": 116.6, "LDA": 114.0, "one-shot HSE06": 121.8, "HSE06": 121.7}, "its_own_crystal's_part_of_that_meV_per_cation": {"r²SCAN+rVV10": 34.8, "r²SCAN": 50.0, "PBEsol": 52.3, "LDA": 40.1, "one-shot HSE06": 62.4, "HSE06": 62.7}, "coverage": "3.75 × (HCl taken up) per nm²", "energy_of_the_change_from_the_bare_film_eV": {"for": "each (HCl taken up)", "r²SCAN+rVV10": -2.137, "r²SCAN": -1.901, "PBEsol": -1.902, "LDA": -2.384, "one-shot HSE06": -1.77, "HSE06": -1.771, "methods_agree_on_the_sign": "yes"}}, "r²SCAN+rVV10_stress": {"about": "The film's stress beyond its crystal's, as the mean of its two faces. It's positive where a face would shrink, and x is along the cell's first axis.", "excess_stress_N_per_m": {"xx": -1.31, "yy": -0.63, "xy": -1.31}}, "r²SCAN+rVV10_polarisation": {"the_crystal's_bound_charge_by_formal_charges": "0.91 e on each face of the cell (55 μC/cm²), positive on the bottom"}, "levels_eV": {"the_top's_vacuum_over_the_bottom's": {"r²SCAN+rVV10": -0.85, "r²SCAN": -0.85, "PBEsol": -0.81, "LDA": -0.83, "HSE06": -0.87}, "about_the_edges": "Against the vacuum beside each face. The film's own edges are its last filled and first empty levels, wherever in the film they lie.", "the_film's_own_edges": {"r²SCAN+rVV10": {"top": {"ionisation_energy": 7.11, "electron_affinity": 3.31}, "bottom": {"ionisation_energy": 7.96, "electron_affinity": 4.16}, "gap": 3.8}, "one-shot HSE06": {"top": {"ionisation_energy": 7.81, "electron_affinity": 2.87}, "bottom": {"ionisation_energy": 8.66, "electron_affinity": 3.72}, "gap": 4.94}, "HSE06": {"top": {"ionisation_energy": 7.75, "electron_affinity": 2.94}, "bottom": {"ionisation_energy": 8.62, "electron_affinity": 3.8}, "gap": 4.81}}}, "r²SCAN+rVV10_structure": {"about": "Coordinations are Hoppe's effective ones, with their weighted bond lengths. An anion's charge is Bader's, with its hydrogens'. A face's anions are those down to 1.2 Å under its outer layer of cations.", "space_group_within_0.05_A": "P1", "its_cut_leaves_two_like_faces": false, "the_crystal": {"coordination": 6.8, "bond_A": 2.148, "bader_charge_e": 2.68, "anions": ["4 O on 3 cations at 2.12 Å, -1.33 e", "4 O on 4 cations at 2.19 Å, -1.35 e"]}, "layers_of_cations_from_the_top": {"coordination": [5.5, 6.7, 6.7, 6.7, 6.6, 6.0], "bond_A": [2.122, 2.141, 2.141, 2.141, 2.137, 2.161], "bader_charge_e": [2.63, 2.67, 2.67, 2.67, 2.67, 2.62]}, "spacings_between_them_A": [2.57, 2.604, 2.61, 2.612, 2.627], "their_changes_from_the_crystal's_percent": [1.1, 2.4, 2.6, 2.7, 3.3], "each_face's_anions_and_any_foreign_ones_inside": {"top": ["1 Cl on 1 cation at 2.50 Å, -0.70 e", "1 O on 2 cations at 1.98 Å, -1.25 e", "1 O on 3 cations at 2.08 Å, -1.30 e", "1 O on 4 cations at 2.20 Å, -1.36 e", "1 OH on 2 cations at 2.15 Å, -0.68 e"], "bottom": ["1 Cl on 2 cations at 2.63 Å, -0.67 e", "1 O on 2 cations at 1.99 Å, -1.22 e", "1 O on 3 cations at 2.10 Å, -1.30 e", "1 O on 4 cations at 2.21 Å, -1.36 e", "1 OH on 2 cations at 2.16 Å, -0.71 e"]}, "cell_A": [[5.062, 0.0, 0.0], [0.0, 5.273, 0.0], [0.0, 0.0, 31.1]], "fractional_positions": {"Cl": "0.9078 0.2884 0.7749; 0.1139 0.7751 0.2251", "H": "0.7696 0.8066 0.7729; 0.4957 0.5129 0.2572", "O": "0.7644 0.7894 0.7421; 0.3941 0.3659 0.7144; 0.2501 0.8530 0.6927; 0.9028 0.2571 0.6693; 0.8045 0.7369 0.6607; 0.4617 0.1389 0.6340; 0.3160 0.6448 0.6095; 0.9745 0.2417 0.5843; 0.8729 0.7608 0.5772; 0.5300 0.3551 0.5519; 0.3939 0.8527 0.5255; 0.0505 0.2608 0.5003; 0.9487 0.7416 0.4934; 0.6037 0.1520 0.4686; 0.4735 0.6536 0.4409; 0.1260 0.2413 0.4169; 0.0257 0.7601 0.4091; 0.6812 0.3500 0.3844; 0.5483 0.8526 0.3564; 0.2004 0.2585 0.3345; 0.1053 0.7420 0.3239; 0.7579 0.1494 0.2990; 0.6102 0.6355 0.2725; 0.2754 0.2623 0.2539", "Zr": "0.0438 0.5381 0.7103; 0.5831 0.0535 0.7001; 0.1026 0.9579 0.6286; 0.6667 0.4600 0.6164; 0.1781 0.5417 0.5452; 0.7434 0.0432 0.5324; 0.2545 0.9608 0.4614; 0.8222 0.4590 0.4484; 0.3358 0.5464 0.3773; 0.8950 0.0400 0.3646; 0.4044 0.9771 0.2905; 0.9886 0.4536 0.2824"}}, "notes_on_the_results": {"doubts": ["This film has left the phase that it was cut from, so its values are those of the lowest form that was found, and its energy for each area isn't that phase's surface energy. ", "The bare film leaves this phase, so the energy of the change from it includes that, and is only rough. "]}, "run_times": ["a crystal's r²SCAN+rVV10 relaxation in VASP, with steps from PET-MAD, 10 runs (12 to 24 atoms): 274 to 1,537 s each on 16 vCPUs (AMD EPYC, Intel Xeon).", "a search of the faces with the learned potential PET-MAD, 5 runs (36 to 40 atoms): 276 to 636 s each on 16 vCPUs (AMD EPYC, Intel Xeon).", "a film's r²SCAN+rVV10 relaxation in VASP, with steps from PET-MAD, 21 runs (36 to 40 atoms): 654 to 2,523 s each on 16 vCPUs (AMD EPYC, Intel Xeon).", "relaxations with the learned potential PET-MAD, 3 runs (36 to 40 atoms): 34 to 82 s each on 8 vCPUs (AMD EPYC).", "a film's single points in VASP, in r²SCAN+rVV10, r²SCAN, PBEsol and the LDA, with Bader's charges by critic2, 2 runs (36 to 40 atoms): 558 to 634 s each on 16 vCPUs (AMD EPYC).", "a film's one-shot HSE06 single point in VASP, after one in r²SCAN+rVV10, 2 runs (36 to 40 atoms): 393 to 481 s each on 16 vCPUs (AMD EPYC).", "a film's HSE06 single point in VASP, after one in r²SCAN+rVV10, 2 runs (36 to 40 atoms): 1,813 to 2,059 s each on 32 vCPUs (AMD EPYC).", "a crystal's single points in VASP, in r²SCAN+rVV10, r²SCAN, PBEsol and the LDA, with Bader's charges by critic2 (12 atoms): 222 s on 8 vCPUs (AMD EPYC).", "a crystal's one-shot HSE06 single point in VASP, after one in r²SCAN+rVV10, 3 runs (12 atoms): 152 to 197 s each on 8 vCPUs (AMD EPYC).", "a crystal's HSE06 single point in VASP, after one in r²SCAN+rVV10 (12 atoms): 718 s on 16 vCPUs (AMD EPYC).", "a crystal's single points in VASP, in r²SCAN+rVV10, r²SCAN, PBEsol and the LDA, with Bader's charges by critic2, 2 runs (12 atoms): 179 to 240 s each on 16 vCPUs (AMD EPYC).", "a crystal's HSE06 single point in VASP, after one in r²SCAN+rVV10, 2 runs (12 atoms): 1,148 to 1,197 s each on 32 vCPUs (AMD EPYC).", "a crystal's r²SCAN+rVV10 relaxation in VASP, with steps from PET-MAD, 2 runs (12 atoms): 330 to 446 s each on 8 vCPUs (Intel Xeon).", "a molecule's r²SCAN+rVV10 relaxation in VASP, and its single points in the other functionals (2 atoms): 239 s on 16 vCPUs (AMD EPYC)."]}